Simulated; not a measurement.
{"formula": "Sr4SnSe5", "space_group": "I4", "property": "surface energy and band edges", "of": {"face": "(1 3 0)", "termination": "Sr4SnSe5, with Sr4SnSe5 at 3.10 Å beneath it as cut"}, "method": {"name": "r²SCAN+rVV10 on a slab, with HSE06 for the band edges that are marked so", "program": "dft", "known_error": "In our tests on ten faces, ionisation energies were on average 0.4 eV off in HSE06 and 0.8 in r²SCAN, and up to 1.1 and 1.7 too low (MgO), and seven faces' affinities 0.3 and 0.4 eV off on average, and up to 0.9 and 1.2; the surface energy is untested."}, "notes": ["The cut breaks 8.3 Sr–Se (3.09 to 3.13 Å) and 2.1 Sn–Se (3.09 Å) bonds per nm², for the two new faces together.", "The slab is bare and stoichiometric. A learned potential (PET-OMat) chose its cut and starting positions, from which r²SCAN+rVV10 relaxed it, with its middle held. A reconstruction may have been missed.", "The values leave out spin–orbit coupling.", "The remaining notes are on the crystal's structure and ground state.", "The gap in r²SCAN+rVV10 is typically 20 to 30% too narrow, by our tests."], "caution": "Some of these results are doubtful; see the notes after them.", "structure": {"cell": {"a": 9.817, "c": 6.231}, "sites": [["Sr", "8c", 0.1011, 0.2995, 0], ["Sn", "2a", 0, 0, 0.4824], ["Se", "2a", 0, 0, 0.0397], ["Se", "8c", 0.0993, 0.2984, 0.4988]], "relaxed_in": "r²SCAN+rVV10", "starting_structure": "a calculated one from the Alexandria database", "slab": {"atoms": 60, "thickness_A": 18.6, "surface_cell": {"a": 6.23, "b": 15.83, "gamma": 78.7}}}, "values": {"surface_energy_J_per_m2": 0.46, "ionisation_energy_eV": 4.21, "electron_affinity_eV": 2.08, "ionisation_energy_hse06_eV": 4.35, "electron_affinity_hse06_eV": 1.87, "gap_at_face_eV": 2.13, "tensile_surface_stress_averaged_over_directions_N_per_m": 0.7, "outer_atoms_move_out_from_slab_middle_A": {"Se": 0.0, "Sr": -0.06, "Sn": -0.18}}, "ground_state": {"method": "r²SCAN+rVV10", "program": "dft", "energy_above_hull_meV_per_atom": 20, "magnetic_order": "none"}, "notes_on_the_results": {"notes": ["The final run, on a finer mesh than the relaxation's, leaves forces of up to 0.16 eV/Å, so the moves are rough."]}, "run_times": {"this_property": ["The learned potential PET-OMat, first guess at the structure, which DFT may not use (10 atoms): 9 s on 4 vCPUs (AMD EPYC).", "The learned potential PET-OMat, screening and relaxations of candidate slabs, 3 runs (at most 128 atoms): from 36 s (1 face) to 4.3 min (14 faces) on 16 vCPUs, summing to 5.8 min.", "r²SCAN+rVV10 relaxation in a fixed cell, 10 runs (cell with vacuum): from 20 s (20 atoms, 9 k-points, 5 steps) to 2.5 min (100 atoms, 3 k-points, 6 steps) on 16 vCPUs (AMD EPYC), summing to 9.5 min.", "r²SCAN+rVV10 single point, 16 runs: from 14 s (20 atoms, 32 k-points) to 2.4 min (100 atoms, 8 k-points, cell with vacuum) on 16 vCPUs (AMD EPYC), summing to 11 min.", "r²SCAN+rVV10 single point, 6 runs: from 20 s (10 atoms, 64 k-points) to 40 s (40 atoms, 2 k-points, cell with vacuum) on 4 vCPUs (AMD EPYC), summing to 2.9 min.", "r²SCAN+rVV10 single point with band energies, 5 runs (cell with vacuum): from 65 s (30 atoms, 12 k-points, bands at 20 k-points) to 5.2 min (100 atoms, 8 k-points, bands at 10 k-points) on 16 vCPUs (AMD EPYC), summing to 13 min.", "r²SCAN+rVV10 single point with band energies (10 atoms, 45 k-points, bands at 1 k-point): 10 s on 4 vCPUs (AMD EPYC).", "HSE06 single point with band energies (10 atoms, 45 k-points, bands at 7 k-points): 55 s on 16 vCPUs (AMD EPYC).", "HSE06 single point, 5 runs (cell with vacuum): from 30 s (20 atoms, 4 k-points) to 2.1 min (60 atoms, 2 k-points) on 16 vCPUs (AMD EPYC), summing to 5.2 min.", "Together these used 12 vCPU-hours.", "These runs were for 5 cuts of its faces together."]}}